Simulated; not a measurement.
{"formula": "GaAl2N3", "space_group": "Cc", "property": "point defect", "of": {"defect": "Ga vacancy"}, "method": {"name": "r²SCAN supercell at one k-point, searched from several starting structures in PBEsol, corrected for its size, and set against HSE06's band edges", "program": "VASP 6.6.1, with our DFT code for the band edges and the permittivity, and pydefect 0.10.1 for the correction", "known_error": "This sort of defect wasn't checked systematically, but donors' levels deeper than 0.1 eV were 0.4 eV from measured ones on average, and anion vacancies' 0.6 eV, and localised holes were up to 0.8 eV too deep; formation energies were 0.5 eV off for Schottky and Frenkel pairs, nearly all in halides, and a like calculation of neutral oxygen vacancies was 0.8 eV off."}, "notes": ["Charges from +3 to −3 were calculated, in a supercell of 96 atoms whose images lie 10.8 Å apart. There, at one mean-value k-point, away from Γ, VASP relaxed 45 defect structures with PBEsol, and then, with r²SCAN, the best at each charge that the defect held. A relaxation stops, often at its first step in the second functional, once it is predicted to gain under 4 meV more in the first or 8 meV in the second, and that gain is counted. One that runs out of steps may have up to 50 meV left. The size correction (after Kumagai and Oba) uses a static permittivity of 8.5 to 8.6 by axis.", "At a charge of −1 or above, the vacancy's holes can bond the anions around it in many ways. So further starting structures brought those anions together, or moved one towards the empty site. The most promising new structures, if any, were also relaxed in r²SCAN, and count where it finds them clearly lower. A still lower one isn't ruled out.", "N₂ is taken as no richer than at 1000 K and 1 bar, and all else is at 0 K.", "The remaining notes are on the crystal's structure and ground state.", "The gap in r²SCAN is typically 20 to 30% too narrow, by our tests."], "caution": "Some of these results are doubtful; see the notes after them.", "values": {"host_band_gap_eV": 4.57, "stable_charges": null, "transition_levels": [{"charges": "-1/-2", "above_valence_band_eV": null, "below_conduction_band_eV": null}, {"charges": "-2/-3", "above_valence_band_eV": 3.3, "below_conduction_band_eV": 1.26, "kind": "hole localised at the defect"}], "formation_energy_with_fermi_level_at_valence_band_top_eV": {"+3": 4.92, "-1": null, "-2": 11.85, "-3": 15.16}, "formation_energy_with_fermi_level_in_mid_gap_eV": 7.29, "growth_for_these_energies": {"favours_the_defect": "most", "chemical_potentials_from_elements_at_0_K_eV": {"Ga": -0.28}, "in_equilibrium_with": ["the phases into which the crystal would decompose, in its place", "N₂ gas at 1000 K and 1 bar", "solid GaN from the Materials Project"]}, "opposite_growth": {"chemical_potentials_from_elements_at_0_K_eV": {"Ga": 0.0}, "in_equilibrium_with": ["the phases into which the crystal would decompose, in its place", "elemental Ga"], "adds_to_formation_energy_eV": 0.28}, "unpaired_electrons": {"-2": 1, "-3": 0}, "capture_of_a_carrier": {"charge_before": -2, "captures": "electron", "zero_phonon_line_eV": 1.26, "relaxation_energy_eV": 0.64, "mean_phonon_energy_meV": 80, "huang_rhys_factor": 8.0, "classical_barrier_to_nonradiative_capture_eV": 0.15, "emission_peak_if_radiative_eV": 0.62, "emission_width_at_300_K_eV": 0.56}}, "structure": {"cell": {"a": 5.403, "b": 9.359, "c": 5.404, "beta": 109.48}, "sites": [["Ga", "4a", 0, 0.0844, 0], ["Al", "4a", 0, 0.2512, 0.4998], ["Al", "4a", 0.4993, 0.0831, 0.4998], ["N", "4a", 0.3692, 0.4123, 0.118], ["N", "4a", 0.3716, 0.245, 0.6281], ["N", "4a", 0.3837, 0.083, 0.1286]], "relaxed_in": "r²SCAN", "starting_structure": "a calculated one from the Alexandria database"}, "ground_state": {"method": "r²SCAN", "program": "our DFT code", "energy_above_hull_meV_per_atom": 18, "magnetic_order": "none"}, "notes_on_the_results": {"notes": ["Aligned by the mean electrostatic potential, HSE06's valence-band top lies 0.64 eV below r²SCAN's, and its conduction-band bottom 0.06 eV above r²SCAN's, whose gap is 3.87 eV with the supercell's settings. Unless it is said below, a deep level stays put while those edges move, so its depth changes by that edge's shift.", "At the level (−2/−3) the hole is localised on a single N (one with 3 Al neighbours). Its energy is taken from the orbital that it empties, in the distorted cell with that orbital filled, since r²SCAN would spread it out, and moves with the valence-band top from r²SCAN to HSE06.", "At a charge of −3, its 4 nearest N (at first 1.95 Å away) move about 0.15 Å outwards. At a charge of +3, one N atom nearby moves 2.1 Å, into the empty site, and then has 3 N at 1.56 to 1.59 Å. At a charge of −2 the defect has the localised hole. 74% of its orbital is on one N. The N's 3 bonds to Al, of 1.79 Å, lengthen by 0.07 Å.", "These energies put the crystal 18 meV per atom above its competing phases of other formulas, which is within the functional's error, so it is taken as level with them, which narrows the chemical potentials' range or fixes them.", "At a charge of −2 the defect can capture an electron from the conduction-band bottom, which frees 1.26 eV. The atoms then move, by 1.0 amu^½ Å in mass-weighted distance, and give 0.64 eV to phonons, so the emission peaks at 0.62 eV. Of that relaxation, 0.18 eV is the correction for the cell's size, mostly for the ions' polarisation beyond it. The motion and its forces are only those within the cell. By the forces that set off that motion, the phonons' mean energy is 80 meV, and so the Huang–Rhys factor is 8.0. That makes the band 0.53 eV wide at half its height in the cold, and 0.56 eV at 300 K. The two states' parabolas cross 0.15 eV up, which is the classical barrier to capture without light. Any error in HSE06's gap passes into these energies. Stiff modes rule the phonons' mean energy, so the Huang–Rhys factor is a lower bound. In our tests in GaN, this method's emission peaks were 0.15 to 0.9 eV too low.", "These further numbers aren't settled. States at a charge of +2, +1, 0 and −1 aren't counted, since this method can't put a further, loosely held hole on the same footing as the trapped first one. If they are counted, then by r²SCAN's own states, at +3, +2, +1, 0, −1, −2 and −3, without the trapped one, (+2/+1) lies 0.16 eV inside the valence band, (+3/+1) lies 0.57 eV above the valence-band top, (+1/0) lies 1.08 eV above the valence-band top, the metastable (+3/+2) lies 1.30 eV above the valence-band top, (0/−1) lies 2.13 eV above the valence-band top and (−1/−2) lies 1.81 eV below the conduction-band bottom. The formation energy in mid-gap is then 6.98 eV, under the conditions of growth that favour the defect most.", "Whether a charge more positive than −1 is stable isn't known, since that turns on an energy that this method can't give.", "These numbers aren't settled, and are only for information. The charges that came out stable are +3, −2 and −3. With the Fermi level at the valence-band top, the formation energy came out at 11.60 eV or less at a charge of −1. A bound isn't a run's energy, but that of the next charge with a weakly bound carrier added. Counted from the valence-band top, the runs put the level (+3/−2) at 1.39 eV.", "The size correction reaches 2.6 eV, so the energy at a charge of −3 is less sure. At a charge of +3 it has in effect become N on Ga's site beside a vacancy of N. No barrier to that change was calculated, so a plain vacancy may persist, with other levels. Only the nearest neighbours are listed, so longer bonds may be left out. HSE06 often makes so wide a gap too narrow, by a few tenths of an eV or, in the widest, by over 2 eV, so levels may lie further from one edge or both than is given, and one just inside the true gap may be missed. The edges' error also passes into the formation energies of charged states, and of those with a shallow or localised carrier.", "The remaining notes are on the crystal's structure and ground state.", "Another structure of this formula, one from the Materials Project in space group Cm, lies 12 meV per atom below the crystal."]}, "run_times": {"this_property": ["Our DFT code, r²SCAN single point (12 atoms, 80 k-points): 8 s on 4 vCPUs (AMD EPYC).", "Our DFT code, HSE06 single point with band energies (12 atoms, 36 k-points, bands at 1 k-point): 21 s on 16 vCPUs (AMD EPYC).", "Our DFT code, r²SCAN single point with band energies (12 atoms, 135 k-points, bands at 4 k-points): 12 s on 4 vCPUs (AMD EPYC).", "Our DFT code, r²SCAN DFPT Γ-point phonons, permittivity and Born charges with their ground state (12 atoms, 80 k-points, further k-points of its own for the field's response): 26 s on 16 vCPUs (AMD EPYC).", "pydefect, finite-size charge corrections, 55 runs: 2 to 5 s each on 4 vCPUs, summing to 2.3 min.", "Its runs, timed or not, include those on the perfect crystal, and any on an element, but not those behind its hull of competing phases."]}}